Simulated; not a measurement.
{"formula": "Cd2Nb2O7", "space_group": "Fd-3m", "property": "Bader charges", "method": {"name": "r²SCAN, with Bader's analysis of the density", "program": "our DFT code", "known_error": "In our tests on over 100 crystals, our DFT code's and VASP's mean charges of an element differed by 0.01 e in the median, and by about 0.3 e at most, in perchlorates, where our DFT code's match a calculation with all the electrons."}, "notes": ["Sites are numbered by element in the order of the structure's list, and are given only where an element's atoms differ by 0.05 e or more.", "A Bader charge is not an oxidation state: in a salt it's usually smaller, and in an alloy it also counts how the atoms share the space.", "Our own script averages the atoms' charges, and gives any maximum of the density on a bond between two like atoms of a non-metal or metalloid to those atoms.", "The remaining notes are on the crystal's structure and ground state.", "The gap in r²SCAN is typically 20 to 30% too narrow, by our tests."], "structure": {"origin_choice": 2, "cell": {"a": 10.389}, "sites": [["Cd", "16c", 0, 0, 0], ["Nb", "16d", 0.5, 0.5, 0.5], ["O", "8a", 0.125, 0.125, 0.125], ["O", "48f", 0.4317, 0.125, 0.125]], "relaxed_in": "r²SCAN", "starting_structure": "a measured one from the Crystallography Open Database"}, "values": {"mean_charges_e": {"Cd": 1.37, "Nb": 2.93, "O": -1.23}, "charges_of_unlike_sites_e": {"O1": -1.17, "O2": -1.24}, "mean_basin_volumes_Å3": {"Cd": 15.2, "Nb": 8.7, "O": 13.2}}, "ground_state": {"method": "r²SCAN", "program": "our DFT code", "energy_above_hull_meV_per_atom": 13, "magnetic_order": "none"}, "run_times": {"this_property": ["Our DFT code, r²SCAN single point with Bader charges (22 atoms, 5×5×5 k-mesh): 15 s on 4 vCPUs (AMD EPYC)."]}}